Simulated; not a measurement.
{"property": "adsorption energy", "adsorbate": "SiH3(NMe2)", "adsorbate_name": "(dimethylamino)silane", "adsorbate_formula": "C2H9NSi", "surface": "bare wurtzite ZnO(10-10)", "series": ["Adsorption of the dimethylaminosilanes on bare wurtzite ZnO(10-10), changing the number of amino groups", "Adsorption of the monoaminosilanes on bare wurtzite ZnO(10-10), changing the amino group", "Adsorption of SiH3(NMe2) on the bare nonpolar faces of hexagonal semiconductors, changing the compound", "Adsorption of SiH3(NMe2) on bare oxides, changing the oxide", "Adsorption of SiH3(NMe2) on wurtzite ZnO(10-10), changing how the surface is ended"], "definition": "The energy of the slab with one adsorbate, less those of the relaxed clean slab and the free adsorbate, so that a negative one means binding. It has no zero-point, thermal or spin–orbit term.", "method": "Plane-wave PAW DFT, with a dipole correction and Gaussian smearing of 0.01 eV, extrapolated to none. r²SCAN+rVV10 relaxed the slabs at a cutoff of 570 eV with the Γ point. rev-vdW-DF2, RPBE-D3, HSE06-D3 and ωB97M-V are self-consistent single points on those structures, at 510 eV (570 for ωB97M-V). D3 is the dftd3 library's, with zero damping for RPBE and Becke–Johnson damping for HSE06. The free adsorbate is in a box, at Γ, relaxed from a conformer that the learned potential OrbMol chose. The DFT code's cutoffs are the middle of a smooth edge, and its single points have its search for lower electronic states. The slab's runs have no spin, and that with the adsorbate was tested for a magnetic state.", "slab": "The slab was cut from the bulk crystal, with 4 bilayers, of which the lowest 2 are held. Its back is bare and relaxed. Its cell has 64 Zn and 64 O, and one adsorbate on one side, which is 0.75 per nm².", "search": "The learned potential PET-MAD with D3 and another learned potential proposed poses from 240 starts and 48 further moves. DFT took a few steps in 12 trials, and went on to relax 6. The search was for the whole molecule, and didn't look for its reactions, whose products may lie much lower. Whichever whole structure was lowest was relaxed further, with a tolerance of 0.005 eV/Å, and 1 that then reacted was dropped, with any similar ones. Starts were put in contact, so a barrier may lie between the gas and a structure here.", "known_errors": "Against 25 measured energies of small molecules on bare MgO, TiO₂ and ZnO, r²SCAN+rVV10 passed our check. It missed them by 0.12 eV on average (20% of their mean), always binding too strongly, and changes between like cases by 0.08 eV (23%). The other methods' errors in the energies were 9% in rev-vdW-DF2, 17% in RPBE-D3, 24% in HSE06-D3 and 19% in ωB97M-V. None of those adsorbates had Si, so this case counts as unchecked. In 76 adsorptions of molecules on silicon and, less often, its oxide and nitride, mostly weak ones, the mean differences from our values corrected to CCSD(T) were 8% (0.05 eV) for r²SCAN+rVV10, 10% for rev-vdW-DF2, 12% for ωB97M-V, 15% for RPBE-D3 and 17% for HSE06-D3. In 70 random cases, two searches that were at least as thorough as this one differed by over 0.05 eV in five (by up to 1.2 eV, or about 50%), and in a sixth only one of them found a minimum with the molecule whole. So a lower structure is missed in a few per cent or more. In 25 cases, 1.3 to 2 times the area moved the energy by 0.02 eV on average (1%), and 0.19 at most. In 27 cases on nine crystalline faces, a slab half as thick again moved it by 0.01 eV on average (1%) and 0.08 at most, but on rutile TiO₂(110) the thickness moved it by up to 0.3 eV (12%).", "adsorption_energy_eV": {"r²SCAN+rVV10": -1.51, "rev-vdW-DF2": -1.31, "RPBE-D3": -1.45, "HSE06-D3": -1.48, "ωB97M-V": -1.51}, "agreement": "The 5 functionals agree on the sign. They span 0.20 eV, or 13% of r²SCAN+rVV10's value.", "lower_product_from_another_start": {"about": "So in r²SCAN+rVV10 the whole adsorbate is at best metastable. The barrier to this wasn't calculated and may be high, and other products may lie lower.", "binding": "It is split into C2H8NSi (bonded to the surface's O and Zn) and H (bonded to the surface's Zn). Within the adsorbate 1 Si–H bond opened. Within the slab 1 Zn–O bond opened.", "energy_from_the_same_zero_eV": {"r²SCAN+rVV10": -2.73, "rev-vdW-DF2": -2.43, "RPBE-D3": -2.61, "HSE06-D3": -2.7, "ωB97M-V": -2.81}}, "log10_of_the_desorption_rate_per_s": {"about": "Only an estimate, which takes the binding energy for the barrier. Its prefactor of 1e16 per second is assumed, and could be off by two or three powers of ten. Each 0.1 eV of error in the energy is about another, and r²SCAN+rVV10 mostly binds too strongly, so the true rate is probably higher, and may lie outside the range. A reaction may come first.", "150 °C": {"r²SCAN+rVV10": -2, "range_over_the_functionals": [-2, 0]}, "300 °C": {"r²SCAN+rVV10": 3, "range_over_the_functionals": [3, 4]}}, "in_r²SCAN+rVV10": {"geometry": {"about": "A bond here is a distance within 0.4 Å of the sum of two covalent radii, or 0.3 Å with H.", "binding": "Its N is bonded to 1 Zn of the surface.", "bonds_to_the_surface": {"adsorbate N (which had bonds to 2 C and 1 Si) to surface Zn (which had bonds to 3 O)": {"ang": [2.08], "bond_index_ICOBI": [0.22]}}, "height_of_its_lowest_N_over_the_outermost_O_ang": 1.99, "its_most_changed_bonds_free_and_adsorbed_ang": {"Si–N": [[1.717, 1.796]], "C–N": [[1.45, 1.482], [1.45, 1.481]]}, "angles_free_and_adsorbed_deg": {"at its bonded N": [[112.9, 120.3, 120.3], [109.3, 111.1, 111.3]]}, "largest_move_in_the_slab_but_for_H_ang": {"Zn": 0.33}, "shortest_distance_to_its_periodic_images_ang": 6.36}, "parts_of_the_energy_eV": {"straining_the_slab": 0.21, "straining_the_adsorbate": 0.19, "between_its_periodic_images_without_the_slab": 0.0, "joining_the_two_in_those_shapes": -1.91}, "rVV10's_term_within_the_whole_eV": -0.39, "bader_charges_e": {"net_on_the_adsorbate's_atoms": 0.11, "at_its_closest_bonds_before_and_after": {"adsorbate N (which had bonds to 2 C and 1 Si)": [-1.54, -1.46], "surface Zn (which had bonds to 3 O)": [1.25, 1.27]}}, "dipole_of_the_free_adsorbate_debye": 1.03, "shift_of_the_vacuum_level_on_adsorption_eV": -0.56, "other_relaxed_structures": [{"binding": "Its Si is bonded to 1 O of the surface; 1 of its H is bonded to 1 Zn of the surface; its N is bonded to 1 Zn of the surface.", "closest_bonds": ["adsorbate Si (which had bonds to 3 H and 1 N) to surface O (which had bonds to 3 Zn), 1.77 Å", "adsorbate H (which had bonds to 1 Si) to surface Zn (which had bonds to 3 O), 1.66 Å"], "energy_from_the_same_zero_eV": -1.5}], "structure": {"about": "In Å, from the slab's nearest atom, with z along the outward normal.", "cell_ang": [[12.903, 0.0, 0.0], [0.0, 10.392, 0.0], [0.0, 0.0, 30.0]], "adsorbate": ["Si 0.03 1.24 2.80", "H -1.22 1.96 2.48", "H 1.29 1.91 2.44", "H 0.04 0.95 4.26", "C 1.18 -1.18 2.42", "N -0.01 -0.39 2.04", "C -1.23 -1.13 2.42", "H 1.16 -2.14 1.90", "H 1.21 -1.35 3.50", "H 2.09 -0.64 2.14", "H -1.26 -2.09 1.89", "H -1.26 -1.31 3.50", "H -2.12 -0.55 2.15"], "nearest_atoms_of_the_slab": ["Zn 0.00 0.00 0.00", "O 0.00 -3.28 0.05", "O 0.00 1.91 0.02", "Zn -1.61 -2.65 -0.81", "Zn 1.61 -2.65 -0.81", "Zn -3.21 0.11 -0.34", "Zn 3.21 0.11 -0.33", "O -3.21 -3.27 0.05", "O 3.21 -3.27 0.05", "O 3.22 1.92 0.05", "O 1.59 -0.70 -0.92", "O -1.59 -0.70 -0.92", "O -3.22 1.92 0.05", "Zn 1.60 2.50 -0.79", "Zn -1.60 2.50 -0.79", "Zn 0.00 -5.08 -0.33"]}}, "orbital_levels_from_the_vacuum_eV": {"about": "A thin slab's edges differ from a thick crystal's, and may be those of either face. An empty level within 1.2 eV of the vacuum is left out.", "r²SCAN+rVV10": {"clean_slab_over_the_whole_zone": {"highest_filled": -5.9, "lowest_empty": -4.64}, "free_adsorbate": {"highest_filled": -5.36}, "with_the_adsorbate_on_the_mesh": {"highest_filled": -5.35, "lowest_empty": -4.06, "shares_of_those_on_the_adsorbate": [0.0, 0.01]}}, "HSE06": {"clean_slab_over_the_whole_zone": {"highest_filled": -6.7, "lowest_empty": -4.16}, "free_adsorbate": {"highest_filled": -6.06}, "with_the_adsorbate_on_the_mesh": {"highest_filled": -6.18, "lowest_empty": -3.61, "shares_of_those_on_the_adsorbate": [0.0, 0.01]}}}, "runs_below": "They are those on the slab with its adsorbate, and any that ran out of memory. The references' had like inputs, and are left out with their warnings. The first steps were stopped after six on purpose, which the DFT code can call a failure.", "run_times": ["relaxations with a learned potential, and not DFT (141 atoms): 35 s on one shared H100.", "search for poses with the learned potential PET-MAD-S 1.6.0 and D3 (141 atoms): 903 s on 16 vCPUs (Intel Xeon).", "r²SCAN+rVV10 first steps from several poses in the DFT code, 4 runs (141 atoms): 156 to 482 s each on 8 vCPUs (AMD EPYC).", "r²SCAN+rVV10 relaxation, 7 runs (141 atoms): 40 to 373 s each on 8 vCPUs (AMD EPYC, Intel Xeon).", "r²SCAN+rVV10 single point, 2 runs (141 atoms): 133 to 218 s each on 8 vCPUs (AMD EPYC).", "run in the DFT code that needed more memory, 4 runs: 98 to 533 s each on 8 vCPUs (AMD EPYC).", "r²SCAN+rVV10 single point, 3 runs (141 atoms): 71 to 137 s each on 16 vCPUs (AMD EPYC).", "rev-vdW-DF2 and RPBE single points, 2 runs (141 atoms): 47 to 55 s each on 8 vCPUs (AMD EPYC).", "HSE06 single point (141 atoms): 402 s on 8 vCPUs (AMD EPYC).", "ωB97M-V single point (141 atoms): 793 s on 16 vCPUs (AMD EPYC).", "HSE06 single point (141 atoms): 14 s on one H200.", "ωB97M-V single point (141 atoms): 22 s on one H200."]}